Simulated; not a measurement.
{"formula": "ZnAu2(CN)4", "space_group": "C2/c", "property": "refractive index and optical absorption", "method": {"name": "r²SCAN by independent particles, moved to HSE06's gap, without excitons, local fields, phonons or spin–orbit coupling", "program": "dft", "known_error": "In our tests on 54 crystals with direct gaps over 1.2 eV, it missed the refractive index measured below the gap by 3% on average, while Abbe numbers were about a quarter too high, and absorption near the edge was often only half the measured."}, "notes": ["Local fields, which are strong in a molecule or a molecular ion, would lower the index most along its bonds, and can halve the birefringence. If p, d or f levels of Au form a band edge, spin–orbit coupling mixes them, which can shrink the spread between polarisations.", "The onsets share the error of HSE06's gap. In our tests on 150 semiconductors to which it gave 1 to 4 eV, HSE06 missed the measured gap by 0.3 eV on average, and was up to about 1 eV too narrow in ionic ones.", "Coordinates of k are in the reciprocal axes of the conventional cell.", "The remaining notes are on the crystal's structure and ground state.", "A real form can lie above another if it is made at high pressure or temperature. DFT can also misrank two forms, as r²SCAN puts rutile above anatase, and hcp Co above bcc.", "The gap in r²SCAN is typically 20 to 30% too narrow, by our tests.", "With spin–orbit coupling a gap in r²SCAN is usually too narrow, so it needn't be nearer the real one than the gap without."], "caution": "Some of these results are doubtful; see the notes after them.", "structure": {"cell": {"a": 9.993, "b": 10.683, "c": 15.686, "beta": 98.73}, "sites": [["Zn", "8f", 0.228, 0.4676, 0.2432], ["Au", "4a", 0, 0, 0], ["Au", "4c", 0.25, 0.25, 0], ["Au", "8f", 0.079, 0.3025, 0.5095], ["C", "8f", 0.0081, 0.3781, 0.0995], ["C", "8f", 0.0881, 0.0051, 0.3956], ["C", "8f", 0.1613, 0.2257, 0.6192], ["C", "8f", 0.2247, 0.3428, 0.8898], ["N", "8f", 0.0685, 0.4202, 0.1618], ["N", "8f", 0.1428, 0.0042, 0.3357], ["N", "8f", 0.2069, 0.1722, 0.681], ["N", "8f", 0.2131, 0.4003, 0.8266]], "relaxed_in": "r²SCAN", "starting_structure": "a measured one from the Crystallography Open Database"}, "values": {"refractive_index_at_long_wavelengths": 1.89, "electronic_permittivity": 3.56, "refractive_index_at_589_nm": 1.96, "refractive_index_at_589_nm_by_polarisation": {"along b": 1.9, "along a": 1.94, "perpendicular to the ab plane": 2.04}, "birefringence_at_long_wavelengths": 0.159, "birefringence_at_589_nm": 0.144, "abbe_number": 16, "onset_of_direct_absorption_at_1_per_μm_eV": 3.72, "onset_above_band_gap_eV": 0.0, "onset_of_direct_absorption_at_10_per_μm_eV": 3.82, "direct_absorption_at_589_nm_per_μm": 0, "efficiency_of_an_ideal_solar_cell_0.5_μm_thick_by_direct_absorption_percent": 0.5}, "ground_state": {"method": "r²SCAN", "program": "dft", "energy_above_hull_meV_per_atom": 281, "magnetic_order": "none"}, "notes_on_the_results": {"notes": ["Every transition is moved up by 0.64 eV, which makes the least direct gap 3.72 eV, as in HSE06. That is also its band gap.", "The transition across r²SCAN's least direct gap, at the zone-boundary point k = (0.5, 0.5, 0), is allowed: its Kane energy 2|p|²/m is 1.63 eV, as a mean over polarisations.", "Some polarisation reaches 1 per μm at 3.72 eV, and at 4.11 eV all of them do, a spread of 0.39 eV. The first polarisation lies along a and the last perpendicular to the ab plane, 90° apart.", "Up to 11 eV, the mean ε₂, smoothed, has 5 peaks, of which the lowest in energy and the most prominent are 3.5 at 4.2 eV, 3.6 at 6.2 eV, 4.4 at 7.1 eV and 3.7 at 7.8 eV.", "Spin–orbit coupling, which is left out, narrows the least direct gap by 0.19 eV, and may move the onsets by as much.", "The remaining notes are on the crystal's structure and ground state.", "Another structure of this formula, one from the Materials Project in space group P6_222, lies 8 meV per atom below the crystal.", "The ground state's band edges weren't searched for again with spin–orbit coupling, so its gap with that may be too wide."]}, "run_times": {"this_property": ["HSE06 single point with band energies (44 atoms, 9 k-points, bands at 5 k-points): 29 s on 32 vCPUs (AMD EPYC).", "r²SCAN single point with independent-particle optics, 2 runs (44 atoms, 24 k-points): 32 s (1 k-point for the optics, 77 empty bands) and 19 min (161 empty bands) on 16 vCPUs (AMD EPYC).", "Together these used 5.6 vCPU-hours."]}}